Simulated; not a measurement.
{"formula": "Ir2ZnAl", "space_group": "P4/mmm", "property": "electron–phonon coupling and superconductivity", "method": {"name": "Harmonic phonons and their coupling to the electrons by linear response in PBEsol, with spin–orbit coupling, and then the isotropic Eliashberg equations, with an assumed μ* of 0.13, the conventional value (arXiv:cond-mat/9604124), which we take at the phonons' root mean square energy", "program": "our DFT code", "known_error": "In our tests on 11 heavy superconductors it gave 0.4 to 3.4 times the measured transition temperatures, and typically 0.8 times."}, "notes": ["The mesh of phonons stands for a supercell 12 Å wide. The electrons' smearing of 0.4 eV, with which the phonons were calculated, can hide a weak charge-density wave. For the sums over the Fermi surface, the phonons and their coupling were interpolated onto a much denser mesh.", "A transition temperature of zero means that none was found down to 0.1 K.", "It's in PBEsol since we don't run r²SCAN's linear response with spin–orbit coupling."], "caution": "Some of these results are doubtful; see the notes after them.", "values": {"electron_phonon_coupling_lambda": 0.15, "lambda_by_the_element_that_moves": {"Ir": 0.11, "Zn": 0.02, "Al": 0.02}, "three_lowest_branches_share_of_lambda_percent": 49, "most_strongly_coupled_share_of_the_zone_that_gives_half_of_lambda_percent": 41, "superconducting_temperature_K": 0.0, "superconducting_temperature_at_other_mu_star_K": {"0.10": 0, "0.16": 0}, "superconducting_temperature_anisotropic_K": 0.0, "sommerfeld_coefficient_with_phonon_enhancement_mJ_per_K2_per_mol_of_formula_units": 2.9, "states_of_both_spins_at_fermi_level_per_eV_per_atom": 0.26, "plasma_energy_eV": 6.2, "root_mean_square_fermi_speed_1e6_m_per_s": 0.87, "coupling_weighted_logarithmic_mean_phonon_energy_meV": 15, "coupling_weighted_root_mean_square_phonon_energy_meV": 20, "lambda_times_mean_square_phonon_energy_meV2": 58, "phonon_energy_below_which_half_of_lambda_lies_meV": 14, "highest_phonon_energy_meV": 48}, "structure": {"cell": {"a": 2.99, "c": 6.013}, "sites": [["Ir", "2g", 0, 0, 0.255], ["Zn", "1c", 0.5, 0.5, 0], ["Al", "1d", 0.5, 0.5, 0.5]], "relaxed_in": "r²SCAN", "starting_structure": "a calculated one from the Open Quantum Materials Database"}, "ground_state": {"method": "r²SCAN", "program": "our DFT code", "energy_above_hull_meV_per_atom": 0, "magnetic_order": "none"}, "notes_on_the_results": {"notes": ["The values aren't for the structure given, but for the one to which it relaxes again in PBEsol without spin–orbit coupling, where its volume is 0.7% smaller.", "With an eighth of the points on the mesh for the Fermi surface, λ comes out 1% lower. The full mesh's density of states is within 3% of the converged one. The phonons' own mesh wasn't refined.", "The remaining notes are on the crystal's structure and ground state.", "An estimate puts this formula's other structure higher. It rests on a stored DFT result in VASP's r²SCAN, shifted by a fit to the scale of our DFT code's r²SCAN. Only the shift depends on a structure that a learned potential relaxed."]}, "run_times": {"this_property": ["Our DFT code, PBEsol single point (4 atoms, 192 k-points): 5 s on 4 vCPUs (Intel Xeon).", "Our DFT code, PBEsol relaxation, 2 runs (4 atoms, 5 steps): 10 s (648 k-points) and 30 s (3,872 k-points) on 4 vCPUs (Intel Xeon).", "Our DFT code, PBEsol+SOC DFPT electron–phonon coupling with its ground state, Boltzmann resistivity and Eliashberg equations (4 atoms, 864 k-points, 32-point q-mesh, 10,976-point fine k- and q-mesh): 22 min on 60 vCPUs (Intel Xeon).", "Together these used 22 vCPU-hours."]}}